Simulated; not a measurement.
{"formula": "Mo2GeC", "space_group": "P6_3/mmc", "property": "optical response and colour of a metal", "method": {"name": "r²SCAN", "program": "dft", "known_error": "In our tests on 21 metals, its reflectance near 633 nm missed the measured one by 4 percentage points in the median, but by 19 to 28 in copper, TiN and AuAl₂, and in an earlier test by 38 in VN."}, "notes": ["The spectrum is that of independent particles, without local fields or spin–orbit coupling. The free electrons' damping isn't calculated, but taken as 0.1 eV. The transitions between bands are smeared by 0.1 eV, and their lifetimes, which would smooth peaks and dips, are left out.", "A reflectance is a flat surface's at normal incidence, and the colour is that of its mirror reflection in daylight. They and ε are means over polarisations. The film is free-standing and has that mean ε, and the sunlight is AM1.5G. The sphere is far smaller than the wavelength, and a value for a range is a mean over photon energy.", "The lowest plasmon is taken as the first energy at which ε₁ rises through zero with an ε₂ under 2, or under 5 if that zero is sharp. The strongest peak of energy loss can lie far higher. Over 8 eV ε₁ often grazes zero, so the plasmon can be many eV wide, and another zero could have counted. Its energy hasn't been tested against measurement."], "values": {"unscreened_plasma_energy_of_free_electrons_eV": 5.37, "least_unscreened_plasma_energy_over_polarisations_eV": 4.99, "polarisation_of_plasmon_and_onset": "across c", "lowest_plasmon_eV": 22.68, "interband_onset_eV": null, "reflectance_percent": {"450 nm": 49, "550 nm": 61, "633 nm": 66, "650 nm": 67}, "permittivity_at_633_nm": {"ε1": -11, "ε2": 25}, "interband_ε2": {"0.5 eV": 100, "0.75 eV": 38, "1 eV": 28, "1.25 eV": 30, "1.5 eV": 28, "2 eV": 22, "3 eV": 13, "5 eV": 13}, "plasmonic_quality_−ε1/ε2_at_633_nm": 0.44, "colour_CIELAB": {"L*": 81, "a*": 2, "b*": 10, "C*": 10}, "sunlight_absorbed_by_an_opaque_piece_percent": 38, "daylight_through_a_10_nm_film_percent": 23, "width_of_hyperbolic_range_eV": 0.0, "absorption_of_a_small_sphere_in_water_um2_per_um3": {"400 to 700 nm": 16, "700 to 1350 nm": 4.5}, "mean_interband_ε2_from_800_to_2500_nm": 37}, "structure": {"cell": {"a": 3.139, "c": 12.443}, "sites": [["Mo", "4f", "1/3", "2/3", 0.5898], ["Ge", "2c", "1/3", "2/3", 0.25], ["C", "2a", 0, 0, 0]], "relaxed_in": "r²SCAN", "starting_structure": "a calculated one from the Open Quantum Materials Database"}, "ground_state": {"method": "r²SCAN", "program": "dft", "energy_above_hull_meV_per_atom": 96, "magnetic_order": "none"}, "notes_on_the_results": {"notes": ["The free electrons' plasma energy is 5.37 eV (5.6 across c and 5.0 along c). The plasmon is given for light polarised across c, where the crystal conducts best. That polarisation's ε₁ first rises through zero at 2.46 eV, but with an ε₂ of 11 that is too damped to count as a plasmon. The lowest zero that is sharp, or has little loss, is the plasmon at 22.68 eV.", "Up to 8 eV, the mean ε₂ of the transitions between bands has local peaks of 17 at 4.4 eV and 15 at 5.9 eV. For light polarised across c, the ε₂ of the transitions between bands is already over 1 at 0.3 eV, the lowest energy that is looked at, so no onset is given. A clear window, in which it stays under 1 just above the plasmon, is looked for only where the plasmon lies under 5 eV.", "At 633 nm, depending on the polarisation, it reflects 64% across c and 70% along c, a contrast of 6 points.", "Between 0.5 and 5 eV, a small sphere of it in water absorbs with its most prominent peak at 3.16 eV, where its cross-section for each volume is 29 μm² per μm³ and ε is −2.0 + 8.5i for the polarisation that absorbs most. By 5 eV that cross-section has risen further, to 38. The sphere's plasmon needs ε₁ near −3.5 and a small ε₂.", "From 2.46 eV to 3.25 eV, ε₁ is negative for one polarisation and positive for another, and that is the widest of several such stretches. But to count as hyperbolic it has to be larger in size than ε₂ in both, and no such range is 0.05 eV wide. Within that stretch it comes nearest at 2.68 eV, where ε is 4.3 + 14i across c and −5.4 + 14i along c."]}, "run_times": {"this_property": ["r²SCAN single point with independent-particle optics (8 atoms, 784 k-points, 102 bands, k·p interpolation between the k-points): 34 s on 4 vCPUs (AMD EPYC)."]}}